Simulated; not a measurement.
{"formula": "SrBi2Nb2O9", "space_group": "Cmc2_1", "property": "point defect", "of": {"defect": "Ti on Nb's site"}, "method": {"name": "HSE06 supercell at one k-point, with the atoms held where r²SCAN left them after a search in PBEsol, and corrected for its size", "program": "VASP 6.6.1, with our DFT code for the band gap and the permittivities, and pydefect 0.10.1 for the correction"}, "notes": ["Charges from +3 to −1 were calculated, in a supercell of 112 atoms whose images lie 11.2 Å apart. There, at one mean-value k-point, away from Γ, VASP relaxed 15 defect structures with PBEsol, and then, with r²SCAN, the best at each charge that the defect held. A relaxation stops, often at its first step in the second functional, once it is predicted to gain under 4 meV more in the first or 8 meV in the second, and that gain is counted. One that runs out of steps may have up to 50 meV left. The size correction (after Kumagai and Oba) uses a static permittivity of 49 to 185 by axis.", "Where Ti has a partly filled d or f shell, its levels are less sure, since its structures and spins come from semilocal functionals, and a hybrid too can misplace such a shell.", "This Ti has no valence electron left to give once the defect's charge is −1, so at +1 the further holes are on the host's atoms. Only the nearest neighbours are listed, so longer bonds may be left out.", "In such a compound of Bi and Nb, HSE06's gap may be too wide as well as too narrow, and the levels' depths err with it."], "caution": "Some of these results are doubtful; see the notes after them.", "structure": {"cell": {"a": 24.981, "b": 5.573, "c": 5.591}, "sites": [["Sr", "4a", 0, 0.25, 0], ["Bi", "8b", 0.1998, 0.2188, 0.078], ["Nb", "8b", 0.0835, 0.2504, 0.4966], ["O", "4a", 0, 0.297, 0.4636], ["O", "8b", 0.0675, 0.0188, 0.7378], ["O", "8b", 0.0847, 0.4754, 0.1987], ["O", "8b", 0.1567, 0.1833, 0.4613], ["O", "8b", 0.2501, 0.479, 0.2829]], "relaxed_in": "r²SCAN", "starting_structure": "a calculated one from the Materials Project"}, "values": {"host_band_gap_eV": 3.64, "stable_charges": [1, -1], "transition_levels": [{"charges": "+1/-1", "above_valence_band_eV": 1.04, "below_conduction_band_eV": 2.6}]}, "ground_state": {"method": "r²SCAN", "program": "our DFT code", "energy_above_hull_meV_per_atom": 0, "magnetic_order": "none"}, "notes_on_the_results": {"notes": ["VASP then ran HSE06 on four of the defect's structures and on the perfect cell, with the atoms held. Those are the states that were stable in r²SCAN or might become so, with any other spin that lay lowest in PBEsol but that neither of the two could hold, and the hybrid hasn't tested any other charge. The valence-band top is the perfect cell's highest level, moved by r²SCAN's step from its k-point to the true top, and the gap of 3.6 eV is HSE06's by our DFT code. These values leave out spin–orbit coupling, which widens the ground state's gap by 0.02 eV.", "As the Fermi level rises through the gap, the defect's charge goes from +1 to −1. (+1/−1) lies 1.04 eV above the valence-band top and 2.60 eV below the conduction-band bottom. It takes more than one electron at once (negative U), and there the charge 0 lies 0.50 eV higher.", "Counting from the valence-band top, the study from r²SCAN's energies, in the same gap, has (+1/−1) at 0.97 eV.", "At a charge of −1, it has 6 O at 1.85 to 2.14 Å, where Nb had 6 O at 1.88 to 2.12 Å. At a charge of +1, it has 6 O at 1.84 to 2.12 Å, where Nb had 6 O at 1.88 to 2.12 Å, and lies 0.3 Å off the site, and one O atom has moved 1.2 Å off its site, and two O have formed a bond of 1.51 Å.", "At a charge of +1, HSE06 leaves a force of 1.0 eV/Å, net of any in the perfect cell, on an atom, so that state might gain up to some tenths of an eV by relaxing.", "The remaining notes are on the crystal's structure and ground state.", "Without spin–orbit coupling, a wide gap in r²SCAN of an oxide of Bi is typically within about 10% of the measured edge of absorption."], "on_the_method": {"known_error": "Only two deep acceptors' levels were checked, which were 0.06 and 0.13 eV deeper than measured."}}, "run_times": {"this_property": ["Our DFT code, r²SCAN single point (28 atoms, 36 k-points): 16 s on 4 vCPUs (Intel Xeon 6975P-C).", "Our DFT code, HSE06 single point (28 atoms, 36 k-points): 2.2 min on 16 vCPUs (AMD EPYC).", "Our DFT code, HSE06 single point with band energies (28 atoms, 36 k-points, bands at 1 k-point): 3.3 min on 16 vCPUs (AMD EPYC).", "Our DFT code, r²SCAN single point with band energies (28 atoms, 72 k-points, bands at 4 k-points): 15 s on 16 vCPUs (AMD EPYC).", "Our DFT code, r²SCAN DFPT Γ-point phonons, permittivity and Born charges with their ground state (28 atoms, 48 k-points, further k-points of its own for the field's response): 3.0 min on 16 vCPUs (AMD EPYC).", "pydefect, finite-size charge corrections, 27 runs: 2 to 6 s each on 4 vCPUs, summing to 86 s.", "Its runs, timed or not, include those on the perfect crystal, and the semilocal search for the defect's structures."]}}